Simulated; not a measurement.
{"formula": "SrMn2F6", "space_group": "P-31m", "property": "dielectric response", "method": {"name": "r²SCAN+U (U = 1.7 eV on Mn) finite displacements for the vibrations and the Born charges, by forces and Berry phases, and HSE06 perturbation theory for the electronic permittivity, at 0 K, in its magnetic order", "program": "dft", "known_error": "In our tests of this method on magnetic insulators in which HSE06 gave a value, most of them with a U, the electronic permittivity was typically 5% from the measured one (12 crystals, whose mean errors reached 10%), and the static one typically 7% (15, many measured at room temperature, whose mean errors reached 21%)."}, "notes": ["Perturbation theory here doesn't take r²SCAN with spin, so the electronic permittivity is HSE06's, on the same structure.", "The indices and the reflectance, at normal incidence, hold well below the gap and above the vibrations, and the polarisability is by Clausius and Mossotti's relation. A single permittivity is a mean over directions, and the single index and the reflectance follow from the mean electronic permittivity. The principal indices are listed lowest first, and the birefringence is their spread.", "Tensors have x along a and y in the plane of a and b, and a Born tensor is that of the atom at its site's listed position, with a row for each direction of the field.", "The listed frequencies are harmonic, at Γ and transverse, with each degenerate set given once. Stability away from Γ wasn't calculated.", "The remaining notes are on the crystal's structure and ground state.", "In our tests on five chlorides and bromides, the gap in r²SCAN with a U was up to 1.5 eV too narrow. We have tested no fluoride, whose gap may be several eV too narrow.", "r²SCAN+U can choose the wrong magnetic order, or give one to a crystal that really has none."], "caution": "The crystal's structure or ground state is in some doubt; see the notes after the results.", "structure": {"cell": {"a": 5.555, "c": 5.147}, "sites": [["Sr", "1a", 0, 0, 0], ["Mn", "2d", "1/3", "2/3", 0.5], ["F", "6k", 0.3552, 0, 0.2803]], "relaxed_in": "r²SCAN+U (U = 1.7 eV on Mn)", "starting_structure": "a calculated one from the Alexandria database"}, "values": {"static_permittivity": 7.42, "electronic_permittivity": 2.1, "ionic_permittivity": 5.32, "refractive_index": 1.45, "principal_refractive_indices": [1.43, 1.459, 1.459], "birefringence": 0.029, "reflectance_below_the_gap": 0.034, "electronic_polarisability_Å3_per_formula_unit": 8.82, "static_permittivity_tensor": [[6.78, 0, 0], [0, 6.78, 0], [0, 0, 8.72]], "electronic_permittivity_tensor": [[2.13, 0, 0], [0, 2.13, 0], [0, 0, 2.05]], "born_charges_e": [{"site": "Sr", "mean": 2.47, "tensor": [[2.4, 0, 0], [0, 2.4, 0], [0, 0, 2.62]]}, {"site": "Mn", "mean": 2.22, "tensor": [[2.38, 0, 0], [0, 2.38, 0], [0, 0, 1.9]]}, {"site": "F", "mean": -1.15, "tensor": [[-1.11, 0, -0.36], [0, -1.28, 0], [-0.38, 0, -1.07]]}], "infrared_active_frequencies_cm-1": [81, 140, 169, 218, 289, 315, 334], "permittivity_that_each_adds": [1.65, 1.51, 0.12, 0.02, 0.01, 1.46, 0.55], "other_optical_frequencies_cm-1": [101, 120, 199, 235, 253, 310, 377, 383, 422], "highest_polar_longitudinal_frequency_cm-1": 464}, "ground_state": {"method": "r²SCAN+U", "program": "dft", "energy_above_hull_meV_per_atom": 37, "magnetic_order": "ferromagnetic", "kind_of_order_is_decided_in_this_method": false}, "notes_on_the_results": {"notes": ["Of the 5.32 that the ions add to the mean permittivity, 1.65 comes from the vibration at 81 cm⁻¹ (kinetic energy 70% F and 30% Sr), 1.51 from that at 140 cm⁻¹ (53% F and 46% Sr) and 1.46 from that at 315 cm⁻¹ (70% F and 29% Mn). The polar vibrations' mean frequency, weighted by what each adds and taken over inverse squares, is 122 cm⁻¹.", "The lowest optical vibration's kinetic energy is 70% F and 30% Sr, and the highest one's 100% F.", "The structure's symmetry forbids piezoelectricity.", "For comparison, the crystal was relaxed again and calculated wholly in PBEsol, with a U of 3.9 eV on Mn. Its volume there is 0.2% smaller. Its gap on the k-mesh is then 3.42 eV. That gives a mean electronic permittivity of 2.28 and a static one of 7.73, with the lowest vibration at 85 cm⁻¹. That relaxation, and any run in PBEsol with phonons or Berry phases, count in this record's times, but not in its values.", "The remaining notes are on the crystal's structure and ground state.", "The magnetic order is undecided, since the lowest states are too close to rank with confidence.", "The gap depends on the order: in r²SCAN+U and on the same k-points, another state, with opposed spins and no net moment, has a gap that is 0.29 eV wider."]}, "run_times": {"this_property": ["r²SCAN+U finite-difference Γ-point phonons with their ground state (9 atoms, 80 k-points, spin-polarised): 52 s on 16 vCPUs (Intel Xeon).", "r²SCAN+U single point with Berry-phase polarisation, 7 runs (9 atoms, 80 k-points, spin-polarised): 12 to 33 s each on 4 vCPUs (Intel Xeon), summing to 3.0 min.", "HSE06 single point (9 atoms, 3×3×3 k-mesh, spin-polarised): 17 s on 16 vCPUs (Intel Xeon).", "HSE06 DFPT permittivity and Born charges with their ground state (9 atoms, 3×3×3 k-mesh, further k-points of its own for the field's response, spin-polarised): 2.0 min on 16 vCPUs (Intel Xeon).", "PBEsol+U single point, 2 runs (9 atoms, spin-polarised): 5 s (80 k-points) and 12 s (324 k-points) on 4 vCPUs (AMD EPYC).", "PBEsol+U relaxation (9 atoms, 80 k-points, spin-polarised, 5 steps): 8 s on 4 vCPUs (AMD EPYC).", "PBEsol+U single point with band energies, 3 runs (9 atoms, 324 k-points, spin-polarised): from 12 s (bands at 15 k-points) to 15 s (bands at 67 k-points) on 4 vCPUs (AMD EPYC), summing to 40 s.", "PBEsol+U DFPT Γ-point phonons, permittivity and Born charges with their ground state (9 atoms, 80 k-points, further k-points of its own for the field's response, spin-polarised): 31 s on 16 vCPUs (Intel Xeon).", "Together these used 74 vCPU-minutes."]}}